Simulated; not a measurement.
{"formula": "SnS2", "space_group": "Fd-3m", "property": "surface energy and band edges", "of": {"face": "(1 0 0)", "termination": "SnS2, with SnS2 at 2.61 Å beneath it as cut"}, "method": {"name": "r²SCAN on a slab, with HSE06 for the band edges that are marked so", "program": "dft", "known_error": "In our tests on ten faces, ionisation energies were on average 0.4 eV off in HSE06 and 0.8 in r²SCAN, and up to 1.1 and 1.7 too low (MgO), and seven faces' affinities 0.3 and 0.4 eV off on average, and up to 0.9 and 1.2; the surface energy is untested."}, "notes": ["The band edges are the crystal's own, and leave out the face's states in the gap.", "The cut breaks 7.3 Sn–S (2.58 Å) bonds per nm², for the two new faces together.", "The slab is bare and stoichiometric. A learned potential (PET-OMat) chose its cut and starting positions, from which r²SCAN relaxed it, with its middle held. A reconstruction may have been missed.", "The values leave out spin–orbit coupling.", "The remaining notes are on the crystal's structure and ground state.", "The gap in r²SCAN is typically 20 to 30% too narrow, by our tests."], "values": {"surface_energy_J_per_m2": 0.39, "ionisation_energy_eV": 6.77, "electron_affinity_eV": 5.23, "ionisation_energy_hse06_eV": 7.11, "electron_affinity_hse06_eV": 5.04, "gap_at_face_eV": 0.98, "filled_surface_states_above_valence_top_eV": 0.56, "tensile_surface_stress_averaged_over_directions_N_per_m": 0.7, "outer_atoms_move_out_from_slab_middle_A": {"S": {"least": 0.01, "greatest": 0.21}, "Sn": -0.21}}, "measured": ["Measured on SnS2 (P-3m1): electron affinity 4.24 eV.", "Measured on SnS2 (P-3m1): electron affinity 4.2 eV.", "Measured on SnS2 (P-3m1): electron affinity 4.16 eV (single crystal, 300 K, slight surface contamination, possible band bending, XPS and IPES).", "Measured on SnS2 (P-3m1): ionisation energy 6.44 eV (single crystal, 300 K, slight surface contamination, possible band bending, XPS).", "Measured on SnS2 (P-3m1): ionisation energy 6.54 eV."], "structure": {"origin_choice": 2, "cell": {"a": 10.44}, "sites": [["Sn", "16c", 0, 0, 0], ["S", "32e", 0.2469, 0.2469, 0.2469]], "relaxed_in": "r²SCAN", "starting_structure": "a calculated one from the Materials Project", "slab": {"atoms": 36, "thickness_A": 15.7, "surface_cell": {"a": 7.38, "b": 7.38, "gamma": 90.0}}}, "ground_state": {"method": "r²SCAN", "program": "dft", "energy_above_hull_meV_per_atom": 0, "magnetic_order": "none"}, "run_times": {"this_property": ["The learned potential PET-OMat, first guess at the structure, which DFT may not use (12 atoms): 10 s on 4 vCPUs (AMD EPYC).", "The learned potential PET-OMat, screening and relaxations of candidate slabs, 3 runs (at most 128 atoms): from 49 s (1 face) to 4.6 min (8 faces) on 16 vCPUs, summing to 7.2 min.", "r²SCAN relaxation in a fixed cell, 2 runs (cell with vacuum): 91 s (60 atoms, 4 k-points, 7 steps) and 2.0 min (48 atoms, 6 k-points, 6 steps) on 4 vCPUs.", "r²SCAN single point, 5 runs: from 3 s (12 atoms, 45 k-points) to 5.2 min (48 atoms, 6 k-points, cell with vacuum) on 4 vCPUs, summing to 7.4 min.", "r²SCAN relaxation in a fixed cell, 4 runs (cell with vacuum): from 9 s (36 atoms, 9 k-points, 5 steps) to 2.5 min (96 atoms, 4 k-points, 8 steps) on 16 vCPUs, summing to 3.9 min.", "r²SCAN single point, 6 runs: from 36 s (60 atoms, 2 k-points, cell with vacuum) to 3.1 min (72 atoms, 40 k-points, cell with vacuum) on 16 vCPUs (Intel Xeon), summing to 8.4 min.", "r²SCAN single point, 4 runs (cell with vacuum): from 17 s (24 atoms, 4 k-points) to 42 s (48 atoms, 2 k-points) on 4 vCPUs (Intel Xeon), summing to 2.0 min.", "r²SCAN single point with band energies, 3 runs (cell with vacuum): from 33 s (36 atoms, 9 k-points, bands at 10 k-points) to 4.1 min (96 atoms, 4 k-points, bands at 10 k-points) on 16 vCPUs (Intel Xeon), summing to 7.8 min.", "r²SCAN single point with band energies (12 atoms, 3×3×3 k-mesh, bands at 1 k-point): 6 s on 4 vCPUs (Intel Xeon).", "HSE06 single point, 4 runs: from 7 s (12 atoms, 3×3×3 k-mesh) to 92 s (48 atoms, 2 k-points, cell with vacuum) on 16 vCPUs, summing to 3.3 min.", "HSE06 single point with band energies (12 atoms, 3×3×3 k-mesh, bands at 1 k-point): 12 s on 16 vCPUs (Intel Xeon 6975P-C).", "Together these used 9.1 vCPU-hours.", "These runs were for 4 cuts of its faces together."]}}